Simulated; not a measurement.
{"series": "B on As's site in different crystals, at a charge of −2, as a scatterer of heat", "what_changes": "the host, in order of its own conductivity", "about": "These values are gathered from the members' own records, and the series may have further members that aren't given here. A pair of members is compared in the methods that have both. The methods disagree on it if two put it in opposite orders, each by more than any stated margin, and it's otherwise too close to tell if one is within that margin. Signs are counted likewise. A percentage is null where the mean size is within the margin. Agreement between methods doesn't show that they're right.", "quantities": [{"quantity": "the thermal resistivity that 1e20 defects per cm³ add at 300 K, in m K/kW", "methods_and_checks": ["Each value is from VASP's force constants in that method, our T-matrix for one defect, and phono3py's Boltzmann equation, with our own sum over the three lowest branches. HSE06 and PBEsol take part of their force constants from r²SCAN, so the three aren't independent. Scattering by free carriers is left out, and for dopants that give them the measured added resistivity is typically four times r²SCAN's. For other impurities r²SCAN's is typically off by a factor of 1.6, either way. Both missed our pass mark of 1.5. Defects nearly always lower the conductivity, so the tally of signs says little here."], "members": [{"member": "InAs", "r²SCAN": 12.8, "HSE06": 10.4, "PBEsol": 15.5}, {"member": "GaAs", "r²SCAN": 7.82, "HSE06": 7.16, "PBEsol": 7.76}, {"member": "AlAs", "r²SCAN": 9.62, "HSE06": 9.47, "PBEsol": 10.1}], "agreement": {"all methods": {"on_each_member's_sign": {"agree": 3, "disagree": 0}, "on_each_pair's_order": {"agree": 3, "disagree": 0}}, "HSE06 against r²SCAN": {"on_each_member's_sign": {"agree": 3, "disagree": 0}, "on_each_pair's_order": {"agree": 3, "disagree": 0}, "mean_difference": -1.07, "mean_absolute_difference_as_percent_of_the_mean_size": 10.6, "mean_absolute_difference_in_changes_between_members_as_percent_of_their_mean_size": 45.2}, "PBEsol against r²SCAN": {"on_each_member's_sign": {"agree": 3, "disagree": 0}, "on_each_pair's_order": {"agree": 3, "disagree": 0}, "mean_difference": 1.04, "mean_absolute_difference_as_percent_of_the_mean_size": 10.7, "mean_absolute_difference_in_changes_between_members_as_percent_of_their_mean_size": 55.4}}}, {"quantity": "the fall in the conductivity, as a mean over directions, at 300 K with 1e20 defects per cm³, in per cent", "methods_and_checks": ["Each value is from VASP's force constants in that method, our T-matrix for one defect, and phono3py's Boltzmann equation, with our own sum over the three lowest branches. HSE06 and PBEsol take part of their force constants from r²SCAN, so the three aren't independent. Scattering by free carriers is left out, and for dopants that give them the measured added resistivity is typically four times r²SCAN's. For other impurities r²SCAN's is typically off by a factor of 1.6, either way. Both missed our pass mark of 1.5. Defects nearly always lower the conductivity, so the tally of signs says little here."], "members": [{"member": "InAs", "r²SCAN": 24.4, "HSE06": 22.9, "PBEsol": 25.1}, {"member": "GaAs", "r²SCAN": 25.2, "HSE06": 25.2, "PBEsol": 22.3}, {"member": "AlAs", "r²SCAN": 49.0, "HSE06": 48.5, "PBEsol": 41.5}], "agreement": {"margin": 1.0, "all methods": {"on_each_member's_sign": {"agree": 3, "disagree": 0}, "on_each_pair's_order": {"agree": 2, "disagree": 1}}, "HSE06 against r²SCAN": {"on_each_member's_sign": {"agree": 3, "disagree": 0}, "on_each_pair's_order": {"agree": 2, "disagree": 0, "too_close_to_tell": 1}, "mean_difference": -0.667, "mean_absolute_difference_as_percent_of_the_mean_size": 2.0, "mean_absolute_difference_in_changes_between_members_as_percent_of_their_mean_size": 6.1}, "PBEsol against r²SCAN": {"on_each_member's_sign": {"agree": 3, "disagree": 0}, "on_each_pair's_order": {"agree": 2, "disagree": 0, "too_close_to_tell": 1}, "mean_difference": -3.23, "mean_absolute_difference_as_percent_of_the_mean_size": 11.3, "mean_absolute_difference_in_changes_between_members_as_percent_of_their_mean_size": 33.3}}}, {"quantity": "the guest's mean stiffness against being moved alone, as a change in per cent from that of the atom that it replaces", "methods_and_checks": ["Each value is from VASP's force constants in that method, our T-matrix for one defect, and phono3py's Boltzmann equation, with our own sum over the three lowest branches. HSE06 and PBEsol take part of their force constants from r²SCAN, so the three aren't independent. Scattering by free carriers is left out, and for dopants that give them the measured added resistivity is typically four times r²SCAN's. For other impurities r²SCAN's is typically off by a factor of 1.6, either way. Both missed our pass mark of 1.5."], "members": [{"member": "InAs", "r²SCAN": 18.0, "HSE06": 18.0, "PBEsol": 21.0}, {"member": "GaAs", "r²SCAN": 20.0, "HSE06": 18.0, "PBEsol": 22.0}, {"member": "AlAs", "r²SCAN": 32.0, "HSE06": 31.0, "PBEsol": 36.0}], "agreement": {"margin": 2.0, "all methods": {"on_each_member's_sign": {"agree": 3, "disagree": 0}, "on_each_pair's_order": {"agree": 2, "disagree": 0, "too_close_to_tell": 1}}, "HSE06 against r²SCAN": {"on_each_member's_sign": {"agree": 3, "disagree": 0}, "on_each_pair's_order": {"agree": 2, "disagree": 0, "too_close_to_tell": 1}, "mean_difference": -1.0, "mean_absolute_difference_as_percent_of_the_mean_size": 4.3, "mean_absolute_difference_in_changes_between_members_as_percent_of_their_mean_size": 14.3}, "PBEsol against r²SCAN": {"on_each_member's_sign": {"agree": 3, "disagree": 0}, "on_each_pair's_order": {"agree": 2, "disagree": 0, "too_close_to_tell": 1}, "mean_difference": 3.0, "mean_absolute_difference_as_percent_of_the_mean_size": 12.9, "mean_absolute_difference_in_changes_between_members_as_percent_of_their_mean_size": 14.3}}}]}